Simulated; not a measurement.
{"step": "Ni(tmeda)Cl2* → Ni(CH3N(CH2)CH2CH2N(CH3)CH3)Cl2* + H*", "covered_by": "CH3CH(CH2)CH3*, 5 in the cell, or 3.0 a nm²", "abbreviations": {"CH3CH(CH2)CH3": "isobutyl, C4H9", "tmeda": "tetramethylethylenediamine, C6H16N2"}, "face": "NiAl(110)", "about": "Part of a network of reactions for the thermal atomic layer deposition of NiAl on itself. The slab was cut from the crystal at rev-vdW-DF2's lattice (a = 2.881 Å), and is 6.2 Å thick, with its lowest 50% of atoms held and Al and Ni outermost. In rev-vdW-DF2 it had the lowest surface energy of 8 endings of 5 low-index faces that aren't polar, each in its smallest cell, at chemical potentials midway between those of the film's equilibria with its two neighbouring solids. In rev-vdW-DF2's tests of this slab with Cl, CO and an adatom, a finer k-mesh than the energies' moved an energy of adsorption by up to 0.02 eV (1.2%), a wider cell (where the site was the same) by 0.01 eV (1.1%), and more held layers by 0.04 eV (2.9%), where the percentages are of those energies' mean size.", "method": "Plane-wave PAW DFT in our DFT code. rev-vdW-DF2 made the structures and vibrations, from starts that learned potentials proposed, and r²SCAN+rVV10, optB88-vdW and RPBE are single points on those structures. optB88-vdW is close kin to rev-vdW-DF2, so their agreement shows little. RPBE has no dispersion, so it binds large fragments too weakly, to the slab and to each other. A star marks what is adsorbed. Energies are electronic, with no zero-point energy unless they say so. PET-MAD ran with D3 dispersion. The slab is Al56Ni56, with its lowest 56 atoms held, in a cell of 1.64 nm² by 25 Å, with a dipole correction. Its k-mesh is 2×2 shifted for structures and 3×3 for energies, which are extrapolated from a Gaussian smearing of 0.2 eV. Each energy had a search for lower electronic states. rev-vdW-DF2's also tested for a magnet, and the other methods have spin only where it found one. In a bond or a structure the slab's atoms are marked (s) and the layer's (l), and z is from the slab's highest atom under the layer alone. Atoms count as bonded within 1.22 times the sum of their covalent radii plus 0.1 Å, and hollows of different stacking aren't told apart. Wavenumbers are with the slab held still, so by the reduced mass the stretch of a bond to one of its atoms is too low, by up to about half where that atom is much the lighter. The layer is held still too, so the stretch of a heavy atom's bond to one of its light atoms can be several times too low. The layer's copies are spectators, and whatever the equation names is added to them. Every structure has that same count, which stay whole on the slab but are arranged anew, and its energy is taken against the layer alone, as its own search arranged it, which needn't be the lowest way. What is added can squeeze the spectators into the rest of a small cell, which can cost more than on a wide face at this coverage. Only a metal atom that is added, bare or in a complex, may bond to spectators, and not if one of its ligands is their like. Any other bond to one counts as another species, and so as another step. Whether such a layer would form, or last at a process's temperature, isn't tested here. Each reactant and product is at its lowest found, in a cell of its own with the whole layer. But Ni(tmeda)Cl2* was sought by landing the free molecule, so a lower form may lie behind a barrier. A path may pass through such a form, and the values still count from the given one.", "the_layer_alone_in_rev-vdW-DF2": {"copies_by_their_bonds": {"C to 1 Al": 3, "C to 1 Al and 1 Ni": 2}}, "search": "The learned potential PET-MAD began 18 scans and 40 guesses with the bonds half made, tried tops in 112 further arrangements of the spectators, and refined the lowest. Another search began from a low pose of Ni(tmeda)Cl2* that DFT had relaxed. DFT tried only the lowest few paths, and a lower one may exist. Moves between sites, of the spectators too, are taken to be faster than the step.", "known_errors": ["Against 15 barriers of small molecules on Ru, Rh, Ir and NiAl, derived from measurements (three are those of functionals that match molecular beams, one of them RPBE), the mean absolute error was 0.41 eV (46% of the mean size) in rev-vdW-DF2, 0.50 (55%) in r²SCAN+rVV10, 0.35 (39%) in optB88-vdW and 0.16 (18%) in RPBE. On average rev-vdW-DF2 put the 7 from the gas 0.56 eV (77%) too low, the 5 splittings on the surface 0.29 eV (31%) too low and the 3 recombinations 0.28 eV (22%) too high. In rev-vdW-DF2, 29 differences between them of over 0.2 eV (0.87 on average) were 58% off, and 86% had the right sign. So rev-vdW-DF2 missed our pass mark (0.2 eV and 25%, with differences under 50% off and 85% right in sign). RPBE met it. Trends between faces are barely tested. No measured case had a halogen, a precursor or a large ligand, or was on Mo or a silicide.", "In all 26 whole reactions that were checked against tabulated enthalpies (of metal halides, carbonyls and RuO₄), all four methods put the way from the gaseous precursor to the film too far uphill, by a mean 1.6 to 1.9 eV a molecule (47% to 57% of the mean size). Their spread doesn't show this error, and how it's shared among the steps is unknown.", "That check is of clean faces. Among spectators only two values were checked, water's binding among O on Ru and CO's barrier to burning among O on Rh (with 0.44 of a layer, against the measured 0.5), and the mean absolute error was 0.18 eV (20% of the mean size) in rev-vdW-DF2, 0.33 (37%) in r²SCAN+rVV10, 0.18 (21%) in optB88-vdW and 0.27 (30%) in RPBE. These are too few for a pass.", "A lower arrangement may exist. A fragment that is no step's reactant has seldom had such a start.", "Of 161 random states and tops on covered faces, a search twice as long from another seed found one lower by over 0.1 eV for 29 (18%), by 1.12 eV at most, and only a higher one for 25. It found one for 1 of the 2 that had none.", "In 14 random cases with no spin in the narrower cells, VASP's r²SCAN+rVV10 gave the saddles' heights over their two ends within 0.008 eV of this program's on average (1.0% of their mean size), and 0.04 eV at worst."], "outcome": "The top is a saddle that was converged on DFT's forces, with a negative curvature along its mode. DFT relaxations from its two sides gave the structures before and after it. Those could stop at 0.05 eV/Å, so either may be a shelf and no true minimum.", "top_above_the_reactants_eV": {"covered": {"rev-vdW-DF2": 1.16, "r²SCAN+rVV10": 1.08, "optB88-vdW": 1.25, "RPBE": 1.89, "range": "0.81 eV, 60% of their mean size (0.17 eV without RPBE)"}, "clean": {"rev-vdW-DF2": 1.34, "r²SCAN+rVV10": 1.31, "optB88-vdW": 1.43, "RPBE": 1.69}}, "top_above_the_free_molecule_eV": {"covered": {"rev-vdW-DF2": -0.08, "r²SCAN+rVV10": 0.21, "optB88-vdW": -0.35, "RPBE": 2.69, "range": "3.04 eV, 365% of their mean size (0.56 eV without RPBE)", "signs": "differ"}, "clean": {"rev-vdW-DF2": -0.27, "r²SCAN+rVV10": -0.14, "optB88-vdW": -0.33, "RPBE": 1.6}}, "rise_of_the_top_from_the_clean_face_eV": {"rev-vdW-DF2": 0.19, "r²SCAN+rVV10": 0.35, "optB88-vdW": -0.02, "RPBE": 1.09, "range": "1.11 eV, 269% of their mean size (0.37 eV without RPBE)", "signs": "too near zero to tell"}, "rates": {"about": "By transition-state theory, at kT/h over the highest in free energy of the top and the two sides, with no tunnelling, diffusion or count of equivalent paths. Where two fragments meet, a constant is per site, and is to be multiplied by both coverages. The adsorbate's atoms vibrate harmonically on a rigid slab, with imaginary modes and those under 50 cm⁻¹ raised to that, which understates the entropy of what is loosely bound. They leave out the layer's own vibrations and the entropy of its arrangements. The products apart have no energy here, so no rise to them is counted.", "°C": [200, 300, 400], "forward": {"rev-vdW-DF2_zero_point_change_to_the_top_eV": -0.18, "rev-vdW-DF2_prefactor_over_the_top_at_300_°C_per_s": "3.3e+12", "log10_rate_constant_per_s": {"rev-vdW-DF2": [2.1, 3.9, 5.3], "r²SCAN+rVV10": [2.9, 4.6, 5.8], "optB88-vdW": [1.1, 3.1, 4.6], "RPBE": [-5.8, -2.5, -0.2], "range": [8.7, 7.1, 6.0], "range_without_RPBE": [1.8, 1.5, 1.2]}}, "from_the_gas": {"about": "Of an ideal gas that is trapped at every collision, and then either leaves or takes this step, on 15 sites a nm². It assumes a free way to where the path begins, which may be a ready hole in the layer, so the real chance may be orders of magnitude lower.", "collisions_per_site_and_s_at_10_Pa": [5200.0, 4700.0, 4300.0], "log10_chance_per_collision_if_the_way_in_is_free": {"rev-vdW-DF2": [-2.2, -2.5, -2.6], "r²SCAN+rVV10": [-5.3, -5.1, -4.8], "optB88-vdW": [-0.1, -0.3, -0.7], "RPBE": [-31.7, -26.9, -23.4], "range": [31.6, 26.6, 22.7], "range_without_RPBE": [5.2, 4.8, 4.1]}}}, "in_rev-vdW-DF2": {"apart": {"Ni(tmeda)Cl2*": "Cl to 1 Al and 1 Ni; Cl to 1 Al"}, "along_the_path": {"before": {"eV_against_the_top_on_the_structures_mesh": -1.12, "parting_C2–H5_Å": 1.1, "bonded": "Cl to 1 Al and 1 Ni; Cl to 1 Al"}, "top": {"eV_against_the_top_on_the_structures_mesh": 0.0, "parting_C2–H5_Å": 1.48, "bonded": "Cl to 1 Al (×2)"}, "after": {"eV_against_the_top_on_the_structures_mesh": -0.73, "parting_C2–H5_Å": 2.62, "bonded": "H to 1 Ni; Cl to 1 Al (×2)"}}, "at_the_top": {"bonds_to_the_slab_Å": {"Cl26–Al(s)": [2.39], "Cl27–Al(s)": [2.31]}, "own_bonds_Å": {"Ni1–C2": 1.98, "Ni1–H5": 1.6, "Ni1–N6": 2.07, "C2–N6": 1.44, "N6–C7": 1.46, "N6–C11": 1.47, "C11–C14": 1.52, "Ni1–N17": 2.31, "C14–N17": 1.47, "N17–C18": 1.47, "N17–C22": 1.47, "Ni1–Cl26": 2.34, "Ni1–Cl27": 2.31}, "bader_charge_e": -0.73, "bader_charges_e": {"Ni1": 0.66, "C2": 0.2, "N6": -1.01, "C7": 0.33, "C11": 0.34, "C14": 0.32, "N17": -0.94, "C18": 0.31, "C22": 0.31, "Cl26": -0.74, "Cl27": -0.74}, "work_function_eV": {"the_layer_alone": 4.23, "with_it": 3.32}, "moment_of_the_cell_μB": 0.94, "wavenumbers_cm-1": "888i 49 54 62 72 74 91 105 110 120 134 174 184 193 206 220 228 242 244 256 284 300 339 372 390 425 433 448 524 572 597 769 780 905 918 953 1008 1018 1038 1044 1063 1082 1108 1132 1146 1156 1216 1233 1248 1268 1278 1345 1371 1391 1396 1413 1417 1424 1426 1431 1434 1443 1451 1455 1463 1508 2856 2868 2875 2906 2909 2913 2970 2988 2990 3005 3014 3015 3029 3051 3054", "to_the_nearest_spectators_Å": ["H3–H(l) 2.12", "H12–H(l) 2.14", "Cl27–H(l) 2.64"], "structure_Å": "Ni1 0.00 0.00 2.72; C2 1.49 1.29 2.84; H3 2.35 0.81 3.33; H4 1.84 2.08 2.16; H5 0.98 0.64 1.62; N6 0.46 1.73 3.74; C7 -0.23 2.97 3.40; H8 -0.31 3.05 2.31; H9 -1.25 2.95 3.82; H10 0.30 3.86 3.79; C11 0.64 1.54 5.18; H12 1.52 2.10 5.55; H13 -0.24 1.96 5.68; C14 0.80 0.07 5.54; H15 0.76 -0.04 6.64; H16 1.78 -0.31 5.20; N17 -0.24 -0.75 4.89; C18 -1.58 -0.41 5.37; H19 -2.31 -1.09 4.90; H20 -1.65 -0.51 6.47; H21 -1.85 0.61 5.08; C22 0.04 -2.17 5.18; H23 -0.69 -2.80 4.67; H24 -0.01 -2.36 6.27; H25 1.04 -2.43 4.81; Cl26 -2.20 0.50 2.09; Cl27 0.45 -2.17 2.08; Al(s) -1.93 1.31 -0.14; Al(s) 0.44 -1.99 -0.23; H(l) 2.94 -1.22 3.13; H(l) 2.51 3.48 4.25; H(l) -0.83 -4.48 1.93"}}, "notes": ["Each method takes the free molecule at its own lowest spin, with 0 unpaired electrons in rev-vdW-DF2, but 2 in r²SCAN+rVV10 and 2 in RPBE. On the surface they all began from rev-vdW-DF2's spin, so one that favours another may bind it too weakly, by up to several tenths of an eV.", "In RPBE the reactant lies above the free molecule at this structure, so barriers and rates from that state mean little there."], "doubts": ["The barrier to getting through the layer from the gas has no estimate here, and may be what limits this step."], "run_times": ["a search for a fragment's layers with the learned potential PET-MAD (255 atoms): 14,221 s on 16 vCPUs (Intel Xeon).", "anneals by molecular dynamics, and relaxations with a learned potential, and not DFT (177 atoms): 69 s on one shared H100.", "relaxations with a learned potential, and not DFT (177 atoms): 2 s on one shared H100.", "rev-vdW-DF2 relaxation of a slab in our DFT code, 4 runs (177 atoms): 390 to 744 s each on 16 vCPUs (AMD EPYC, Intel Xeon).", "rev-vdW-DF2 single point on a slab in our DFT code, with a search for lower electronic states, 2 runs (177 atoms): 90 to 1,154 s each on 16 vCPUs (Intel Xeon).", "a search for a fragment's poses with the learned potential PET-MAD (139 atoms): 612 s on 16 vCPUs (AMD EPYC).", "a search for a step's saddles with the learned potential PET-MAD, 3 runs (139 to 204 atoms): 2,435 to 4,784 s each on 16 vCPUs (AMD EPYC, Intel Xeon).", "a search for a fragment's poses among spectators with the learned potential PET-MAD (204 atoms): 826 s on 16 vCPUs (AMD EPYC).", "rev-vdW-DF2 search for a saddle and its ends in our DFT code, with the learned potential PET-MAD choosing the steps, 2 runs (204 atoms): 3,165 to 11,666 s each on 16 vCPUs (AMD EPYC, Intel Xeon).", "r²SCAN+rVV10 single point on a slab in our DFT code, with a search for lower electronic states (177 atoms): 578 s on 16 vCPUs (Intel Xeon).", "optB88-vdW single point on a slab in our DFT code, with a search for lower electronic states (177 atoms): 169 s on 16 vCPUs (Intel Xeon).", "RPBE single point on a slab in our DFT code, with a search for lower electronic states (177 atoms): 93 s on 16 vCPUs (AMD EPYC).", "rev-vdW-DF2 single point on a slab in our DFT code, with a search for lower electronic states (204 atoms): 419 s on 32 vCPUs (Intel Xeon).", "r²SCAN+rVV10 single point on a slab in our DFT code, with a search for lower electronic states (204 atoms): 408 s on 32 vCPUs (AMD EPYC).", "optB88-vdW single point on a slab in our DFT code, with a search for lower electronic states (204 atoms): 350 s on 32 vCPUs (Intel Xeon).", "RPBE single point on a slab in our DFT code, with a search for lower electronic states (204 atoms): 182 s on 32 vCPUs (AMD EPYC).", "rev-vdW-DF2 force constants of an adsorbate by finite differences in our DFT code, 5 runs (204 atoms): 1,300 to 2,686 s each on 16 vCPUs (AMD EPYC, Intel Xeon)."]}